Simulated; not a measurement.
{"formula": "InGeIBr4", "space_group": "C2/m", "property": "relaxed structure and formation energy", "method": {"name": "r²SCAN+rVV10", "program": "dft", "known_error": "On layered crystals in our tests, it missed measured formation enthalpies by 0.08 eV per atom and volumes by 1.9% on average. Its competing phases and elements may have used any of our builds. Put on one zero, their energies agreed within 0.13 meV per atom in nine of ten, but about one magnetic run in fifty ended in another state."}, "notes": ["The values with spin–orbit coupling rest on a further run, with no atom moved. All the others leave it out.", "The hull is built from a list of measured and predicted phases of these elements, in the same method. Most of those were relaxed by a learned potential and then loosely by DFT, which in a few left the potential's cell as it was.", "A label such as Br1 counts that element's sites, in the structure's order.", "Our list of phases has no other structure of this formula, so none was compared.", "The gap of a halide in r²SCAN+rVV10 is typically 25 to 35% too narrow, by our tests."], "values": {"formation_energy_eV_per_atom": -0.662, "energy_above_hull_meV_per_atom": 99, "cohesive_energy_eV_per_atom": 2.68, "band_gap_eV": 2.46, "gap_is_direct": false, "least_direct_gap_eV": 2.5, "density_g_per_cm3": 3.98, "volume_Å3_per_atom": 37.77, "magnetic_order": "none", "formation_energy_with_spin_orbit_eV_per_atom": -0.658, "band_gap_with_spin_orbit_eV": 2.41, "least_direct_gap_with_spin_orbit_eV": 2.44, "dimensions_of_bonding": 2, "is_polar": false, "nearest_neighbours_Å": {"In–Br": 2.48, "Ge–I": 2.75}, "neighbours": {"In": "4 Br (1 at 2.48, 1 at 2.52 and 2 at 2.55 Å) [InBr₄ tetrahedron, angles 95 to 115°]", "Ge": "2 I at 2.75 and 2.86 Å and 3 Br (2 at 2.83 and 1 at 3.09 Å) [1 more Br at 3.38 Å]", "I": "2 Ge at 2.75 and 2.86 Å (92° apart)", "Br1": "1 In at 2.52 Å and 1 Ge at 3.09 Å (In–Br–Ge 106°)", "Br2": "1 In at 2.48 Å", "Br3": "1 In at 2.55 Å and 1 Ge at 2.83 Å (In–Br–Ge 130°)"}, "lowest_mixture_of_other_formulas": [{"formula": "InBr3", "space_group": "C2/m", "share_of_atoms": 0.571, "formation_energy_eV_per_atom": -1.007, "structure_is_from": "the Materials Project"}, {"formula": "GeBr2", "space_group": "P2_1/c", "share_of_atoms": 0.214, "formation_energy_eV_per_atom": -0.563, "structure_is_from": "the Materials Project"}, {"formula": "GeI2", "space_group": "R-3m", "share_of_atoms": 0.214, "formation_energy_eV_per_atom": -0.307, "structure_is_from": "the Materials Project"}], "energy_above_that_mixture_meV_per_atom": 99}, "structure": {"cell": {"a": 12.056, "b": 9.313, "c": 10.146, "beta": 111.82}, "sites": [["In", "4i", 0.1488, 0, 0.3522], ["Ge", "4i", 0.4372, 0, 0.7862], ["I", "4i", 0.334, 0, -0.0137], ["Br", "4i", 0.1663, 0, 0.6075], ["Br", "4i", 0.3603, 0, 0.371], ["Br", "8j", 0.0201, 0.2011, 0.202]], "relaxed_in": "r²SCAN+rVV10", "before_relaxation": {"source": "a calculated one from the Alexandria database", "space_group": "C2/m", "cell": {"a": 14.233, "b": 9.538, "c": 10.413, "beta": 116.47}, "sites": [["In", "4i", 0.169, 0, 0.3663], ["Ge", "4i", 0.4068, 0, 0.782], ["I", "4i", 0.3635, 0, 0.013], ["Br", "4i", 0.179, 0, 0.6196], ["Br", "4i", 0.3555, 0, 0.4043], ["Br", "8j", 0.0512, 0.2037, 0.2204]]}}, "notes_on_the_results": {"notes": ["DFT reaches this structure both by itself and after a learned potential has taken the relaxation's first steps. No distortion of lower symmetry was looked for, except any that an order of spins or orbitals brings, so the crystal may be unstable against one.", "Through its 4 Br, In shares corners with 3 Ge. Through its 2 I and 3 Br, Ge shares an edge with 1 Ge, and corners with 3 In.", "The strongest bonds, judged by their lengths, form layers, and the shortest contact between those is Ge–Br at 3.38 Å.", "The formation energy is relative to fcc In, diamond Ge, solid I₂ and solid Br₂.", "No moments survive from a start with parallel spins.", "The band gap is indirect, from the zone-boundary point k = (0.5, 0.5, −0.5) to a point near k = (0, 0.55, 0.5). At their nearest, the two edges' k-points lie 0.28 Å⁻¹ apart. The least direct gap lies at a point near k = (0, 0.53, 0.5). Here k is in the reciprocal axes of the conventional cell."]}, "run_times": {"relaxation_and_ground_state": ["The learned potential PET-MAD, first guess at the structure, which DFT may not use (14 atoms): 11 s on 4 vCPUs (Intel Xeon).", "r²SCAN+rVV10 single point, 3 runs (14 atoms): from 11 s (16 k-points) to 29 s (18 k-points, spin-polarised) on 4 vCPUs (Intel Xeon), summing to 68 s.", "r²SCAN+rVV10 relaxation, 5 runs (14 atoms): from 6 s (16 k-points, 2 steps) to 23 s (18 k-points, 12 steps) on 16 vCPUs, summing to 67 s.", "r²SCAN+rVV10 single point with band energies, 2 runs (14 atoms, 18 k-points): 6 s (bands at 44 k-points) and 13 s (bands at 19 k-points) on 16 vCPUs.", "r²SCAN+rVV10+SOC single point with band energies (14 atoms, 16 k-points, bands at 12 k-points): 20 s on 16 vCPUs (Intel Xeon).", "Together these used 34 vCPU-minutes."]}}